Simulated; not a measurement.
{"formula": "Sr2RhAuC", "space_group": "P4/mmm", "property": "optical response and colour of a metal", "method": {"name": "r²SCAN", "program": "dft", "known_error": "In our tests on 21 metals, its reflectance near 633 nm missed the measured one by 4 percentage points in the median, but by 19 to 28 in copper, TiN and AuAl₂, and in an earlier test by 38 in VN."}, "notes": ["The spectrum is that of independent particles, without local fields or spin–orbit coupling. The free electrons' damping isn't calculated, but taken as 0.1 eV. The transitions between bands are smeared by 0.1 eV, and their lifetimes, which would smooth peaks and dips, are left out.", "A reflectance is a flat surface's at normal incidence, and the colour is that of its mirror reflection in daylight. They and ε are means over polarisations. The film is free-standing and has that mean ε, and the sunlight is AM1.5G. The sphere is far smaller than the wavelength, and a value for a range is a mean over photon energy.", "r²SCAN puts the filled d bands of Au too high, so any transitions from them begin too low, in a true metal by some tenths of an eV.", "The lowest plasmon is taken as the first energy at which ε₁ rises through zero with an ε₂ under 2, or under 5 if that zero is sharp. The strongest peak of energy loss can lie far higher. Over 8 eV ε₁ often grazes zero, so the plasmon can be many eV wide, and another zero could have counted. Its energy hasn't been tested against measurement."], "values": {"unscreened_plasma_energy_of_free_electrons_eV": 4.36, "least_unscreened_plasma_energy_over_polarisations_eV": 2.26, "polarisation_of_plasmon_and_onset": "along c", "lowest_plasmon_eV": 9.56, "interband_onset_eV": null, "reflectance_percent": {"450 nm": 38, "550 nm": 51, "633 nm": 51, "650 nm": 51}, "permittivity_at_633_nm": {"ε1": -1.3, "ε2": 14}, "interband_ε2": {"0.5 eV": 5.8, "0.75 eV": 7.8, "1 eV": 7.1, "1.25 eV": 9.2, "1.5 eV": 11, "2 eV": 14, "3 eV": 7.1, "5 eV": 3.7}, "plasmonic_quality_−ε1/ε2_at_633_nm": 0.09, "colour_CIELAB": {"L*": 76, "a*": -4, "b*": 11, "C*": 12}, "sunlight_absorbed_by_an_opaque_piece_percent": 50, "daylight_through_a_10_nm_film_percent": 37, "width_of_hyperbolic_range_eV": 0.0, "absorption_of_a_small_sphere_in_water_um2_per_um3": {"400 to 700 nm": 27, "700 to 1350 nm": 6.7}, "mean_interband_ε2_from_800_to_2500_nm": 8.3}, "structure": {"cell": {"a": 5.477, "c": 3.84}, "sites": [["Sr", "2e", 0, 0.5, 0.5], ["Rh", "1a", 0, 0, 0], ["Au", "1c", 0.5, 0.5, 0], ["C", "1b", 0, 0, 0.5]], "relaxed_in": "r²SCAN", "starting_structure": "a calculated one from the Alexandria database"}, "ground_state": {"method": "r²SCAN", "program": "dft", "energy_above_hull_meV_per_atom": 96, "magnetic_order": "none"}, "notes_on_the_results": {"notes": ["The free electrons' plasma energy is 4.36 eV (2.3 across c and 6.8 along c). The plasmon is given for light polarised along c, where the crystal conducts best. That polarisation's ε₁ first rises through zero at 2.87 eV, but with an ε₂ of 5.9 that is too damped to count as a plasmon. The lowest zero that is sharp, or has little loss, is the plasmon at 9.56 eV.", "Up to 8 eV, the mean ε₂ of the transitions between bands has a local peak of 16 at 1.8 eV. For light polarised along c, the ε₂ of the transitions between bands is already over 1 at 0.3 eV, the lowest energy that is looked at, so no onset is given. But it falls under 1 higher up. Counting only energies below 5 eV, it stays there longest from 0.35 eV, and that stretch ends at 0.61 eV. A clear window, in which it stays under 1 just above the plasmon, is looked for only where the plasmon lies under 5 eV.", "At 633 nm, by axis, ε is 1.2 + 15i across c and −6.4 + 14i along c. Depending on the polarisation, it reflects 47% across c and 59% along c, a contrast of 12 points.", "The absorption of a small sphere of it in water has no strong, clear peak between 0.5 and 5 eV, but rises to 56 μm² per μm³ by 5 eV. The sphere's plasmon needs ε₁ near −3.5 and a small ε₂.", "From 0.53 eV to 2.20 eV, ε₁ is negative for one polarisation and positive for another, and that is the widest of several such stretches. But to count as hyperbolic it has to be larger in size than ε₂ in both, and no such range is 0.05 eV wide. Within that stretch it comes nearest at 1.08 eV, where ε is 10 + 11i across c and −27 + 5.8i along c."]}, "run_times": {"this_property": ["r²SCAN single point with independent-particle optics (5 atoms, 504 k-points, 252-point k-mesh for the optics, 79 bands, k·p interpolation between the k-points): 28 s on 4 vCPUs (AMD EPYC)."]}}